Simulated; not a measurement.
{"formula": "Sc2CoNiC", "space_group": "P4/mmm", "property": "magnetic ground state among collinear orders", "method": {"name": "r²SCAN", "program": "dft", "known_error": "On metals of V to Ni other than oxides and halides in our tests, it told rightly whether a magnet has a net moment or is an antiferromagnet in 82 of 96, made strong magnets' net moments 14% too large on average, and gave moments to 13 of 22 that have no magnetic order. Its competing phases and elements may have used any of our builds. Put on one zero, their energies agreed within 0.13 meV per atom in nine of ten, but about one magnetic run in fifty ended in another state."}, "notes": ["The moments are spins alone, and a site's is that within a sphere whose radius is about 0.4 of its atom's shortest bond.", "Moments that are too large can reverse the polarisation's sign, as they do in iron.", "r²SCAN puts the magnetic metals Cr, Fe and Co too low in energy beside many of their compounds, so one that has been made can seem unstable, most of all where that element is among its competing phases.", "In our tests r²SCAN made most magnetic metals' net moments too large, a few by over half. A weak moment can be several times too large, and even a large one may not be real."], "caution": "Some of these results are doubtful; see the notes after them.", "values": {"magnetic_order": "ferromagnetic", "kind_of_order_is_decided_in_this_method": false, "net_moment_μB_per_formula_unit": 1.29, "magnetisation_T": 0.21, "site_moments_μB": {"Sc": -0.05, "Co": 1.05, "Ni": 0.6}, "spin_polarisation_at_fermi_level_percent": -12, "list_of_orders": [{"order": "parallel spins", "energy_meV_per_magnetic_atom": 0}, {"order": "spins opposed in none of the Co–Ni pairs at 3.18 Å, all of the Co–Co pairs at 3.56 Å, all of the Ni–Ni pairs at 3.56 Å and none of the Co–Co pairs at 4.50 Å", "energy_meV_per_magnetic_atom": 2.7}, {"order": "spins opposed in half of the Co–Ni pairs at 3.18 Å, all of the Co–Co pairs at 3.56 Å, all of the Ni–Ni pairs at 3.56 Å and all of the Co–Co pairs at 4.50 Å (0.4 μB on Ni)", "energy_meV_per_magnetic_atom": 20}, {"order": "spins opposed in all of the Co–Ni pairs at 3.18 Å, all of the Co–Co pairs at 3.56 Å, all of the Ni–Ni pairs at 3.56 Å and none of the Co–Co pairs at 4.50 Å (0.4 μB on Ni)", "energy_meV_per_magnetic_atom": 21}]}, "structure": {"cell": {"a": 4.496, "c": 3.567}, "sites": [["Sc", "2e", 0, 0.5, 0.5], ["Co", "1a", 0, 0, 0], ["Ni", "1c", 0.5, 0.5, 0], ["C", "1b", 0, 0, 0.5]], "relaxed_in": "r²SCAN", "starting_structure": "a calculated one from the Alexandria database"}, "ground_state": {"method": "r²SCAN", "program": "dft", "energy_above_hull_meV_per_atom": 130}, "notes_on_the_results": {"notes": ["By their coarse meshes of k-points, the list's energies can be several meV off.", "The polarisation is averaged over about 0.1 eV, and is negative since it favours the minority spin.", "The magnetic order is undecided, since the lowest states are too close to rank with confidence. One of them has opposed spins and no net moment, and the values are for another.", "This is the lowest state found from 11 collinear starts. The list's distances and energies, per Co or Ni atom, are from rougher runs with fewer k-points, on the structure relaxed from parallel spins. With the two compared states relaxed and with the full k-points, the best other state lies 2.8 meV per Co or Ni atom higher. The list leaves out further states, from +24 up."]}}